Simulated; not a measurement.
{"step": "cyclo[CCCHCHCHCH]* → CHCHCHCHCC*", "face": "β-Mo₂N(001)", "about": "Part of a network of reactions for the thermal atomic layer deposition of Mo2N on itself. The slab was cut from the crystal at rev-vdW-DF2's lattice (a = 4.244, c = 7.987 Å), and is 10.3 Å thick, with its lowest 67% of atoms held and Mo and N outermost. In rev-vdW-DF2 it had the lowest surface energy of 12 endings with the film's own formula, of 8 low-index faces that aren't polar, each in its smallest cell. In rev-vdW-DF2's tests of this slab with Cl, CO and an adatom, a finer k-mesh than the energies' moved an energy of adsorption by up to 0.03 eV (1.3%), a wider cell (where the site was the same) by 0.01 eV (0.4%), and more held layers by 0.01 eV (0.6%), where the percentages are of those energies' mean size. In rev-vdW-DF2 3.5% of the bulk crystal's phonon modes are imaginary, down to 125i cm⁻¹, so it may distort, though this slab didn't. By that functional's static energies this ending would take up more N wherever the film is stable, so a lone fragment here binds to a face that would probably be partly covered. Vibrations are taken on a rigid slab, so by the reduced mass the stretch of a bond to one of its N, other than H's, can be a quarter or more too low. The film is taken to be this form of the crystal, though it may grow in another, or be amorphous.", "method": "Plane-wave PAW DFT in our DFT code. rev-vdW-DF2 made the structures and vibrations, from starts that learned potentials proposed, and r²SCAN+rVV10, optB88-vdW and RPBE are single points on those structures. optB88-vdW is close kin to rev-vdW-DF2, so their agreement shows little, and RPBE has no dispersion, so it binds large fragments too weakly. A star marks what is adsorbed. Each fragment is alone in its cell on a clean face, where a film that grows is crowded and rough. Energies are electronic, with no zero-point energy unless they say so. The slab is Mo72N36, with its lowest 72 atoms held, in a cell of 1.08 nm² by 27.5 Å, with a dipole correction. Its k-mesh is 2×2 shifted for structures and 3×3 shifted for energies, which are extrapolated from a Gaussian smearing of 0.2 eV. Each energy had a search for lower electronic states. rev-vdW-DF2's also tested for a magnet, and the other methods have spin only where it found one. Wavenumbers are with the slab held still, so by the reduced mass the stretch of a bond to one of its atoms is too low, by up to about half where that atom is much the lighter. Reactants and products are each at their lowest found, and apart, from runs that aren't among those timed here. Atoms count as bonded within 1.22 times the sum of their covalent radii plus 0.1 Å, and hollows of different stacking aren't told apart.", "search": "The learned potential PET-MAD began 18 scans and 40 guesses with the bonds half made, and refined the lowest, which it also tried at 24 other places. Another learned potential climbed from 32 copies of the lowest tops. DFT tried 2 of the lowest paths, and a lower one may exist. Moves between sites and conformers are taken to be faster than the step. One calculator jumped between all these structures, which is the likely cause of any warning on its trajectory's energy.", "known_errors": ["Against 15 barriers of small molecules on Ru, Rh, Ir and NiAl, derived from measurements (three are those of functionals that match molecular beams, one of them RPBE), the mean absolute error was 0.41 eV (46% of the mean size) in rev-vdW-DF2, 0.50 (55%) in r²SCAN+rVV10, 0.35 (39%) in optB88-vdW and 0.16 (18%) in RPBE. On average rev-vdW-DF2 put the 7 from the gas 0.56 eV (77%) too low, the 5 splittings on the surface 0.29 eV (31%) too low and the 3 recombinations 0.28 eV (22%) too high. In rev-vdW-DF2, 29 differences between them of over 0.2 eV (0.87 on average) were 58% off, and 86% had the right sign. So rev-vdW-DF2 missed our pass mark (0.2 eV and 25%, with differences under 50% off and 85% right in sign). RPBE met it. Trends between faces are barely tested. No measured case had a halogen, a precursor or a large ligand, or was on Mo or a silicide.", "A random 162 steps were searched again on PET-MAD alone, about three times as hard and from another seed. In rev-vdW-DF2 its top was over 0.1 eV lower (about 14% of a typical barrier) in 24, and that much higher in 11. Only 10 of the lower ones were converged saddles that lead to the products, and those were at most 0.5 eV lower.", "As a test of the program alone, VASP made r²SCAN+rVV10 single points on the same structures for 1099 steps of smaller fragments without spin. Its barriers differed from our DFT code's by a mean 0.004 eV (0.6% of their mean size), and by at most 0.03."], "outcome": "The top is a saddle that was converged on DFT's forces, with a negative curvature along its mode. DFT relaxations from its two sides gave the structures before and after it. Those could stop at 0.05 eV/Å, so either may be a shelf and no true minimum.", "top_above_the_reactants_eV": {"rev-vdW-DF2": 1.39, "r²SCAN+rVV10": 1.43, "optB88-vdW": 1.42, "RPBE": 1.4, "range": "0.04 eV, 3% of their mean size (0.04 eV without RPBE)"}, "reaction_energy_eV": {"rev-vdW-DF2": 0.38, "r²SCAN+rVV10": 0.29, "optB88-vdW": 0.45, "RPBE": 0.61, "range": "0.32 eV, 74% of their mean size (0.16 eV without RPBE)", "signs": "agree"}, "rates": {"about": "By transition-state theory, at kT/h over the highest in free energy of the top and the two sides, with no tunnelling, diffusion or count of equivalent paths. Where two fragments meet, a constant is per site, and is to be multiplied by both coverages. The adsorbate's atoms vibrate harmonically on a rigid slab, with imaginary modes and those under 50 cm⁻¹ raised to that, which understates the entropy of what is loosely bound.", "°C": [200, 300, 400], "forward": {"rev-vdW-DF2_zero_point_change_to_the_top_eV": -0.1, "rev-vdW-DF2_prefactor_over_the_top_at_300_°C_per_s": "1.0e+13", "log10_rate_constant_per_s": {"rev-vdW-DF2": [-0.8, 1.7, 3.4], "r²SCAN+rVV10": [-1.2, 1.3, 3.1], "optB88-vdW": [-1.2, 1.4, 3.2], "RPBE": [-0.9, 1.6, 3.3], "range": [0.4, 0.4, 0.3], "range_without_RPBE": [0.4, 0.4, 0.3]}}, "backward": {"rev-vdW-DF2_zero_point_change_to_the_top_eV": -0.01, "rev-vdW-DF2_prefactor_over_the_top_at_300_°C_per_s": "1.0e+13", "log10_rate_constant_per_s": {"rev-vdW-DF2": [2.3, 4.2, 5.5], "r²SCAN+rVV10": [1.0, 3.1, 4.6], "optB88-vdW": [2.7, 4.5, 5.8], "RPBE": [4.6, 6.1, 7.1], "range": [3.6, 3.0, 2.5], "range_without_RPBE": [1.7, 1.4, 1.2]}}}, "in_rev-vdW-DF2": {"apart": {"cyclo[CCCHCHCHCH]*": "C to 2 Mo (×2); C to 1 Mo (×2)", "CHCHCHCHCC*": "C to 4 Mo; C to 2 Mo (×2); C to 1 Mo (×3)"}, "along_the_path": {"before": {"eV_against_the_top_on_the_structures_mesh": -1.38, "parting_C2–C3_Å": 1.43, "bonded": "C to 2 Mo (×2); C to 1 Mo (×2)"}, "top": {"eV_against_the_top_on_the_structures_mesh": 0.0, "parting_C2–C3_Å": 2.13, "bonded": "C to 2 Mo; C to 4 Mo; C to 1 Mo (×2)"}, "after": {"eV_against_the_top_on_the_structures_mesh": -0.31, "parting_C2–C3_Å": 3.01, "bonded": "C to 2 Mo; C to 4 Mo; C to 1 Mo (×2)"}}, "at_the_top": {"bonds_to_the_slab_Å": {"C1–Mo(s)": [2.16, 2.27], "C2–Mo(s)": [2.11, 2.16, 2.52, 2.52], "C3–Mo(s)": [2.1], "C9–Mo(s)": [2.36]}, "own_bonds_Å": {"C1–C2": 1.39, "C3–C5": 1.41, "C5–C7": 1.39, "C1–C9": 1.43, "C7–C9": 1.43}, "bader_charge_e": -1.4, "bader_charges_e": {"C1": -0.37, "C2": -0.63, "C3": -0.29, "C5": -0.02, "C7": -0.03, "C9": -0.15}, "work_function_eV": {"clean": 4.15, "with_it": 4.07}, "d_band_centre_of_the_bonded_atoms_when_clean_eV": -0.3, "largest_move_of_a_slab_atom_Å": 0.18, "wavenumbers_cm-1": "341i 114 152 210 263 308 348 386 462 511 562 617 658 787 816 857 907 945 1030 1107 1158 1233 1330 1368 1416 1480 2956 3006 3040 3060", "structure_Å": "C1 0.00 0.00 1.42; C2 -1.28 -0.10 0.88; C3 -2.39 -1.60 1.91; H4 -3.38 -1.33 2.32; C5 -1.49 -2.13 2.85; H6 -1.95 -2.64 3.72; C7 -0.11 -2.04 2.85; H8 0.44 -2.64 3.59; C9 0.65 -1.06 2.13; H10 1.69 -0.93 2.42; Mo(s) 0.51 1.28 -0.24; Mo(s) 0.49 -1.54 -0.18; Mo(s) -2.43 -1.58 -0.19; Mo(s) -2.39 1.28 -0.25"}}, "run_times": ["a search for a fragment's poses with the learned potential PET-MAD (118 atoms): 1,343 s on 16 vCPUs (Intel Xeon).", "a search for a step's saddles with the learned potential PET-MAD (118 atoms): 1,065 s on 16 vCPUs (AMD EPYC).", "rev-vdW-DF2 search for a saddle and its ends in our DFT code, with the learned potential PET-MAD choosing the steps (118 atoms): 882 s on 16 vCPUs (AMD EPYC).", "rev-vdW-DF2 relaxation of a slab in our DFT code (108 atoms): 56 s on 16 vCPUs (AMD EPYC).", "rev-vdW-DF2 single point on a slab in our DFT code, with a search for lower electronic states, 3 runs (108 to 118 atoms): 31 to 1,864 s each on 16 vCPUs (AMD EPYC, Intel Xeon).", "r²SCAN+rVV10 single point on a slab in our DFT code, with a search for lower electronic states, 2 runs (108 to 118 atoms): 227 to 337 s each on 16 vCPUs (AMD EPYC, Intel Xeon).", "optB88-vdW single point on a slab in our DFT code, with a search for lower electronic states, 2 runs (108 to 118 atoms): 95 to 114 s each on 16 vCPUs (Intel Xeon).", "RPBE single point on a slab in our DFT code, with a search for lower electronic states, 2 runs (108 to 118 atoms): 122 to 171 s each on 16 vCPUs (AMD EPYC, Intel Xeon).", "searches for saddles and their ends with a learned potential, and not DFT (118 atoms): 23 s on one shared H100.", "rev-vdW-DF2 force constants of an adsorbate by finite differences in our DFT code, 2 runs (118 atoms): 678 to 2,599 s each on 16 vCPUs (AMD EPYC, Intel Xeon)."]}